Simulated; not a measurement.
{"property": "adsorption energy", "adsorbate": "CO", "adsorbate_name": "carbon monoxide", "adsorbate_formula": "CO", "surface": "bare anatase TiO₂(101)", "series": ["Adsorption of light diatomic gases on bare anatase TiO₂(101), changing the molecule", "Adsorption of CO on bare oxides, changing the oxide", "Adsorption of CO on bare TiO₂ and SrTiO₃, changing the form and face"], "definition": "The energy of the slab with one adsorbate, less those of the relaxed clean slab and the free adsorbate, so that a negative one means binding. It has no zero-point, thermal or spin–orbit term.", "method": "Plane-wave PAW DFT, with a dipole correction and Gaussian smearing of 0.01 eV, extrapolated to none. r²SCAN+rVV10 relaxed the slabs at a cutoff of 570 eV with the Γ point. rev-vdW-DF2, RPBE-D3, HSE06-D3 and ωB97M-V are self-consistent single points on those structures, at 510 eV (570 for ωB97M-V). D3 is the dftd3 library's, with zero damping for RPBE and Becke–Johnson damping for HSE06. The free adsorbate is in a box, at Γ. The DFT code's cutoffs are the middle of a smooth edge, and its single points have its search for lower electronic states. The slab's runs have no spin, and that with the adsorbate was tested for a magnetic state.", "slab": "The slab was cut from the bulk crystal, with 4 corrugated layers, of which the lowest is held. Its back is bare and relaxed. Its cell has 96 O and 48 Ti, and one adsorbate on one side, which is 0.86 per nm².", "search": "The learned potential PET-MAD with D3 proposed poses from 80 starts and 24 further moves. DFT took a few steps in 7 trials, and went on to relax 2. The search was for the whole molecule, and didn't look for its reactions, whose products may lie much lower. Starts were put in contact, so a barrier may lie between the gas and a structure here.", "known_errors": "Against 25 measured energies of small molecules on bare MgO, TiO₂ and ZnO, r²SCAN+rVV10 passed our check. It missed them by 0.12 eV on average (20% of their mean), always binding too strongly, and changes between like cases by 0.08 eV (23%). The other methods' errors in the energies were 9% in rev-vdW-DF2, 17% in RPBE-D3, 24% in HSE06-D3 and 19% in ωB97M-V. In 76 adsorptions of molecules on silicon and, less often, its oxide and nitride, mostly weak ones, the mean differences from our values corrected to CCSD(T) were 8% (0.05 eV) for r²SCAN+rVV10, 10% for rev-vdW-DF2, 12% for ωB97M-V, 15% for RPBE-D3 and 17% for HSE06-D3. In 70 random cases, two searches that were at least as thorough as this one differed by over 0.05 eV in five (by up to 1.2 eV, or about 50%), and in a sixth only one of them found a minimum with the molecule whole. So a lower structure is missed in a few per cent or more. In 25 cases, 1.3 to 2 times the area moved the energy by 0.02 eV on average (1%), and 0.19 at most. In 27 cases on nine crystalline faces, a slab half as thick again moved it by 0.01 eV on average (1%) and 0.08 at most, but on rutile TiO₂(110) the thickness moved it by up to 0.3 eV (12%).", "adsorption_energy_eV": {"r²SCAN+rVV10": -0.51, "rev-vdW-DF2": -0.43, "RPBE-D3": -0.34, "HSE06-D3": -0.49, "ωB97M-V": -0.46}, "agreement": "The 5 functionals agree on the sign. They span 0.17 eV, or 33% of r²SCAN+rVV10's value.", "log10_of_the_desorption_rate_per_s": {"about": "Only an estimate, which takes the binding energy for the barrier. Its prefactor of 1e15 per second is assumed, and could be off by two or three powers of ten. Each 0.1 eV of error in the energy is about another, and r²SCAN+rVV10 mostly binds too strongly, so the true rate is probably higher, and may lie outside the range. A reaction may come first.", "150 °C": {"r²SCAN+rVV10": 9, "range_over_the_functionals": [9, 11]}, "300 °C": {"r²SCAN+rVV10": 11, "range_over_the_functionals": [11, 12]}}, "in_r²SCAN+rVV10": {"geometry": {"about": "A bond here is a distance within 0.4 Å of the sum of two covalent radii, or 0.3 Å with H.", "binding": "Its C is bonded to 1 Ti of the surface.", "bonds_to_the_surface": {"adsorbate C to surface Ti (which had bonds to 5 O)": {"ang": [2.48], "bond_index_ICOBI": [0.23]}}, "height_of_its_lowest_C_over_the_outermost_O_ang": 1.44, "its_most_changed_bonds_free_and_adsorbed_ang": {"C–O": [[1.126, 1.121]]}, "largest_move_in_the_slab_but_for_H_ang": {"Ti": 0.08}, "shortest_distance_to_its_periodic_images_ang": 9.79}, "parts_of_the_energy_eV": {"straining_the_slab": 0.05, "straining_the_adsorbate": 0.0, "joining_the_two_in_those_shapes": -0.56}, "rVV10's_term_within_the_whole_eV": -0.12, "bader_charges_e": {"net_on_the_adsorbate's_atoms": 0.03, "at_its_closest_bonds_before_and_after": {"adsorbate C": [1.21, 1.19], "surface Ti (which had bonds to 5 O)": [2.29, 2.31]}}, "dipole_of_the_free_adsorbate_debye": 0.18, "shift_of_the_vacuum_level_on_adsorption_eV": -0.26, "vibrations": {"about": "Harmonic and unscaled. The slab is fixed but for atoms bonded to the adsorbate (unless 6.5 or more times as heavy as their partner), so some modes are partly the slab's. The zero-point change is with all of it fixed. The adsorbed list has only modes with over 12% of their kinetic energy on the adsorbate. Modes against the surface are rough, and those under 100 cm⁻¹ aren't listed.", "free_per_cm": [2196], "adsorbed_per_cm": [2238, 323, 280, 255, 149], "change_of_zero_point_energy_on_adsorption_eV": 0.05}, "other_relaxed_structures": [{"binding": "Its O is bonded to 1 Ti of the surface.", "closest_bonds": ["adsorbate O to surface Ti (which had bonds to 5 O), 2.58 Å"], "energy_from_the_same_zero_eV": -0.29}], "structure": {"about": "In Å, from the slab's nearest atom, with z along the outward normal.", "cell_ang": [[11.325, 0.0, 0.0], [0.0, 10.247, 0.0], [0.0, 0.0, 30.0]], "adsorbate": ["C 0.00 -1.07 2.23", "O -0.01 -1.58 3.23"], "nearest_atoms_of_the_slab": ["Ti 0.00 0.00 0.00", "O -1.90 -0.49 0.12", "O 1.91 -0.49 0.12", "O 0.00 -1.93 -0.64", "O 0.00 1.63 0.83", "O -1.87 -3.49 0.78", "O 1.87 -3.49 0.78", "Ti -1.89 -2.33 -0.64", "Ti 1.89 -2.33 -0.64", "O 0.00 0.96 -1.54"]}}, "orbital_levels_from_the_vacuum_eV": {"about": "A thin slab's edges differ from a thick crystal's, and may be those of either face. An empty level within 1.2 eV of the vacuum is left out.", "r²SCAN+rVV10": {"clean_slab_over_the_whole_zone": {"highest_filled": -7.73, "lowest_empty": -4.96}, "free_adsorbate": {"highest_filled": -9.43, "lowest_empty": -1.61}, "clean_slab_on_the_mesh": {"highest_filled": -7.85, "lowest_empty": -4.96}, "with_the_adsorbate_on_the_mesh": {"highest_filled": -7.6, "lowest_empty": -4.71, "shares_of_those_on_the_adsorbate": [0.0, 0.0]}}, "HSE06": {"clean_slab_over_the_whole_zone": {"highest_filled": -8.46, "lowest_empty": -4.55}, "free_adsorbate": {"highest_filled": -10.32}, "clean_slab_on_the_mesh": {"highest_filled": -8.58, "lowest_empty": -4.55}, "with_the_adsorbate_on_the_mesh": {"highest_filled": -8.32, "lowest_empty": -4.29, "shares_of_those_on_the_adsorbate": [0.0, 0.0]}}}, "runs_below": "They are those on the slab with its adsorbate, and any that ran out of memory. The references' had like inputs, and are left out with their warnings. The first steps were stopped after six on purpose, which the DFT code can call a failure.", "run_times": ["search for poses with the learned potential PET-MAD-S 1.6.0 and D3 (146 atoms): 1,381 s on 16 vCPUs (AMD EPYC).", "r²SCAN+rVV10 first steps from several poses in the DFT code, 2 runs (146 atoms): 235 to 459 s each on 8 vCPUs (AMD EPYC).", "r²SCAN+rVV10 forces at displaced structures, for vibrations, in the DFT code (146 atoms): 771 s on 8 vCPUs (AMD EPYC).", "r²SCAN+rVV10 single point, 2 runs (146 atoms): 291 to 472 s each on 8 vCPUs (AMD EPYC).", "rev-vdW-DF2 and RPBE single points (146 atoms): 94 s on 8 vCPUs (AMD EPYC).", "HSE06 single point (146 atoms): 18 s on one H200.", "ωB97M-V single point (146 atoms): 25 s on one H200."]}